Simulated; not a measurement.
{"formula": "Ag5Zn2Ga12", "space_group": "C2/m", "property": "relaxed structure and formation energy", "method": {"name": "r²SCAN", "program": "dft", "known_error": "On alloys and other crystals with few anions or none in our tests, it missed measured formation enthalpies by 0.05 eV per atom and volumes by 1.5% on average. Its competing phases and elements may have used any of our builds. Put on one zero, their energies agreed within 0.13 meV per atom in nine of ten, but about one magnetic run in fifty ended in another state."}, "notes": ["The hull is built from a list of measured and predicted phases of these elements, in the same method. Most of those were relaxed by a learned potential and then loosely by DFT, which in a few left the potential's cell as it was.", "In our tests the cohesive energies of 22 transition metals missed by 0.4 eV per atom on average, and a compound carries its elements' errors in proportion.", "The states at the Fermi level are averaged over about 0.1 eV.", "A label such as Ag1 counts that element's sites, in the structure's order.", "The formation energy is relative to fcc Ag, hcp Zn and α-Ga.", "Our list of phases has no other structure of this formula, so none was compared."], "structure": {"cell": {"a": 15.155, "b": 5.484, "c": 8.644, "beta": 100.96}, "sites": [["Ag", "2a", 0, 0, 0], ["Ag", "4i", 0.2991, 0, 0.109], ["Ag", "4i", 0.3731, 0, 0.6191], ["Zn", "4h", 0, 0.2562, 0.5], ["Ga", "4i", 0.0774, 0, 0.7425], ["Ga", "4i", 0.4788, 0, 0.1589], ["Ga", "8j", 0.1465, 0.2489, 0.1201], ["Ga", "8j", 0.2071, 0.2416, 0.6266]], "relaxed_in": "r²SCAN", "before_relaxation": {"source": "a calculated one from the Alexandria database", "space_group": "C2/m", "cell": {"a": 15.589, "b": 5.491, "c": 8.805, "beta": 101.92}, "sites": [["Ag", "2a", 0, 0, 0], ["Ag", "4i", 0.2941, 0, 0.0972], ["Ag", "4i", 0.3736, 0, 0.616], ["Zn", "4h", 0, 0.2522, 0.5], ["Ga", "4i", 0.0795, 0, 0.7523], ["Ga", "4i", 0.4744, 0, 0.1678], ["Ga", "8j", 0.1439, 0.2495, 0.1233], ["Ga", "8j", 0.208, 0.2435, 0.6312]]}}, "values": {"formation_energy_eV_per_atom": 0.116, "energy_above_hull_meV_per_atom": 133, "cohesive_energy_eV_per_atom": 2.59, "band_gap_eV": 0.0, "states_at_fermi_level_per_eV_per_atom": 0.28, "unenhanced_sommerfeld_coefficient_mJ_per_K2_per_mol_of_atoms": 0.65, "density_g_per_cm3": 7.1, "volume_Å3_per_atom": 18.56, "magnetic_order": "none", "dimensions_of_bonding": 3, "is_polar": false, "nearest_neighbours_Å": {"Zn–Ga": 2.61, "Ag–Ga": 2.64}, "neighbours": {"Ag1": "10 Ga (4 at 2.64, 2 at 2.71 and 4 at 3.11 Å)", "Ag2": "7 Ga at 2.67 to 2.71 Å", "Ag3": "7 Ga at 2.65 to 2.85 Å and 2 Zn at 2.70 Å", "Zn": "6 Ga (2 at 2.61, 2 at 3.12 and 2 at 3.20 Å), 2 Zn at 2.67 and 2.81 Å and 2 Ag at 2.70 Å", "Ga1": "2 Zn at 2.61 Å, 1 Ag at 2.71 Å and 4 Ga (2 at 2.71 and 2 at 3.04 Å)", "Ga2": "4 Ag (1 at 2.66, 1 at 2.68 and 2 at 3.11 Å), 7 Ga at 2.94 to 3.09 Å and 2 Zn at 3.20 Å", "Ga3": "4 Ag at 2.64 to 2.71 Å and 5 Ga at 2.73 to 3.09 Å", "Ga4": "3 Ag (1 at 2.65, 1 at 2.71 and 1 at 2.85 Å), 5 Ga at 2.65 to 2.83 Å and 1 Zn at 3.12 Å"}, "shortest_distances_of_other_pairs_Å": {"Ag–Ag": 3.49}, "lowest_mixture_of_other_formulas": [{"formula": "Ga", "share_of_atoms": 0.577}, {"formula": "Ag4ZnGa", "space_group": "Pnma", "share_of_atoms": 0.33, "formation_energy_eV_per_atom": -0.036, "structure_is_from": "Alexandria"}, {"formula": "Ag6Zn7", "space_group": "R-3m", "share_of_atoms": 0.093, "formation_energy_eV_per_atom": -0.052, "structure_is_from": "Alexandria"}], "energy_above_that_mixture_meV_per_atom": 133}, "notes_on_the_results": {"notes": ["DFT reaches this structure both by itself and after a learned potential has taken the relaxation's first steps. No distortion of lower symmetry was looked for, except any that an order of spins or orbitals brings, so the crystal may be unstable against one.", "No lower state came from starting with parallel spins."]}, "run_times": {"relaxation_and_ground_state": ["The learned potential PET-MAD, first guess at the structure, which DFT may not use (19 atoms): 14 s on 4 vCPUs (AMD EPYC).", "r²SCAN single point, 2 runs (19 atoms, 30 k-points, spin-polarised): 38 to 40 s each on 4 vCPUs (Intel Xeon).", "r²SCAN single point, 4 runs (19 atoms): from 16 s (108 k-points, light settings) to 44 s (288 k-points) on 16 vCPUs (Intel Xeon), summing to 1.8 min.", "r²SCAN relaxation, 4 runs (19 atoms): from 14 s (45 k-points, 5 steps) to 81 s (120 k-points, 12 steps) on 16 vCPUs (Intel Xeon), summing to 3.2 min.", "r²SCAN single point with band energies (19 atoms, 162 k-points, bands at 206 k-points): 71 s on 16 vCPUs (Intel Xeon).", "Together these used 1.7 vCPU-hours."]}}